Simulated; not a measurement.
{"property": "formation energy and charge levels of a defect in a 2D semiconductor or insulator", "host": "monolayer WS₂ (2H)", "formula": "WS2", "defect": "an adatom of Au", "symbol": "Au_ad", "series": ["Adatoms on monolayer WS₂, with what is put in changing", "Monolayers with Au as an adatom, with the host changing", "Au_ad in monolayer WS₂, with the biaxial strain changing"], "method": "Plane-wave PAW DFT in our DFT code, on a free-standing monolayer that repeats only in its plane, with no symmetry and no vibrations. r²SCAN+rVV10 made 74 rough relaxations in a cell of 48 sites at one k-point, from different sites, remade bonds, random moves and net spins, and from the lowest neutral shapes among 120 relaxations in the learned potential PET-MAD and in another. r²SCAN+rVV10 relaxed the lowest few at each charge in the main cell of 108 sites at Γ, and HSE06, which has no dispersion here, relaxed the lowest few of those, and each charge's shape at the next. r²SCAN+rVV10 also tried HSE06's lowest. rev-vdW-DF2 relaxed only r²SCAN+rVV10's lowest, or failing that HSE06's. Each of these three functionals has its own lattice, which is held. Forces were brought under 0.025 eV/Å. The charges from −2 to +2 were tried. The screened hybrid is a single point on HSE06's structure. It is r²SCAN with a share of exact exchange that follows the sheet's calculated screening, from 7% at short range to 100% at long range. Spin–orbit coupling is only in the values that name it, which are single points with any moment along the normal. Each listed charge's lowest state in the main cell was tested by our DFT code's search for lower electronic states. A charged cell is corrected to a lone defect by our own form of the dielectric-slab correction (after Komsa and others, Phys. Rev. X 4, 031044), with r²SCAN+rVV10's static polarisabilities and the far atoms' potentials. The large cell has 243 sites.", "lab_check_and_known_error": "This kind missed its lab check for levels, sites and ionisation energies, and passed it for the type of doping. The levels were measured by tunnelling in Mo and W dichalcogenides on substrates, while these sheets are free, and are themselves uncertain by 0.1 to 0.35 eV. With spin–orbit shifts added, HSE06's one-electron levels missed 21 measured depths by 0.30 eV on average (14% of the gap, against a mark of 10%), mostly by being shallower, and ordered 87% of clearly different pairs rightly. Its charge transition levels missed 12 by 0.29 eV (15%), the screened hybrid's by 0.27 (14%), and both ordered only 55% rightly. HSE06 had the measured type of doping in 24 of 26 cases, and the site, shape or spin in 10 of 14, some of them measured on thicker crystals, and two hosts' ionisation energies missed by 3% on average. Before doubtful measurements were set aside those were 25 of 29, 10 of 15 and, for three hosts, 6%. No formation energy was checked against a measurement. In r²SCAN+rVV10, and mostly in Mo and W dichalcogenides, a cell about twice as large moved formation energies and levels by 0.02 eV on average (under 1% of the mean energy or gap), though a shallow carrier's can move by 0.2. In that functional VASP repeated 49 formation energies to 0.02 eV on average (0.7% of their mean size), and 99 levels to under 0.01 eV (0.3% of the gap). In 59 cases from across this kind, a search with three times the starts found an HSE06 state that was over 0.1 eV lower (4% of a typical gap) at 10 of 195 charges, by up to 0.85 eV, though at none in a Mo or W dichalcogenide.", "definitions": "A defect counts as named while its guests stay near their sites and no other atom leaves its own by most of a bond. Other defects of the same atoms, such as swaps, weren't searched in full. Charge transition levels are thermodynamic, between the lowest shapes and spins found at each charge, and include the weakly screened energy of charging a sheet in vacuum. Of the band gaps, only the screened hybrid's and G₀W₀'s have that energy too, so a level just beyond another method's edge (a negative depth) can be inside a free sheet's gap. The screened hybrid's depths can be a few tenths of an eV too large, as its gap is mostly wider than G₀W₀'s and lacks spin–orbit coupling. A substrate or a dielectric would narrow the gap, and make donors and acceptors shallower. A carrier spreads over the cell if its mean weight on the outer half of the atoms is over 60% of that on all. A charge that is only such a carrier isn't counted, and a method that doesn't hold a charge has no value for its levels. A defect that is positive at mid-gap acts as a donor, and one that is negative as an acceptor, while a neutral one may still be a deep trap. There two charges are given where a level lies within 0.1 eV, and a neutral defect's spread carrier counts as given up. The screening length is 2π times the in-plane polarisability. One-electron levels are Kohn–Sham eigenvalues above that method's valence band, aligned by the far atoms with no charge correction. They're among the ten bands on either side of the last filled one, less those that spread over the cell. Without spin or spin–orbit coupling each holds two electrons. HSE06's solid reservoirs have r²SCAN+rVV10's cells, which are scaled to its own minimum unless they hold layers, chains or molecules. In a limit that is rich in one of the host's elements, the monolayer sets the other's, and no further compound is considered. A method in which the monolayer is unstable against its elements has no such limits. Heights count from the bent sheet, and nearest atoms are in Å from the defect's middle, with z along the normal. Moments are Hirshfeld's. A small v is a vacancy.", "notes": ["At the charge +2, r²SCAN+rVV10 didn't hold a further hole at the defect.", "At the charge -2, r²SCAN+rVV10 didn't hold a further electron at the defect.", "In HSE06 the charge -1 is stable over less than 0.15 eV, which is within the method's error."], "host_values": {"lattice_constants_Å": {"HSE06": [3.159], "r²SCAN+rVV10": [3.17], "rev-vdW-DF2": [3.173]}, "bonds_in_HSE06_Å": {"W–S": [2.4]}, "band_gap_eV": {"HSE06": 2.36, "screened hybrid": 2.93, "r²SCAN+rVV10": 1.97, "rev-vdW-DF2": 1.86, "r²SCAN+rVV10 with spin–orbit coupling": 1.71, "G₀W₀ from r²SCAN, on HSE06's structure": 2.7}, "valence_band_from_the_vacuum_eV": {"HSE06": -6.11, "screened hybrid": -6.43, "r²SCAN+rVV10": -5.95, "rev-vdW-DF2": -5.93, "r²SCAN+rVV10 with spin–orbit coupling": -5.72}, "static_screening_length_in_r²SCAN+rVV10_Å": 37.7, "formation_energy_eV_per_formula_unit": {"HSE06": -2.74, "r²SCAN+rVV10": -2.55, "rev-vdW-DF2": -2.49}}, "formation_energy_when_neutral_eV": {"from fcc Au": {"HSE06": 2.54, "r²SCAN+rVV10": 2.85, "rev-vdW-DF2": 2.54, "r²SCAN+rVV10 in the large cell": 2.85}}, "energy_released_as_the_free_neutral_atom_joins_the_sheet_eV": {"HSE06": 0.38, "r²SCAN+rVV10": 0.97, "rev-vdW-DF2": 0.83, "r²SCAN+rVV10 in the large cell": 0.97}, "charge_with_the_Fermi_level_at_mid_gap": {"HSE06": "0", "screened hybrid": "0", "r²SCAN+rVV10": "0", "rev-vdW-DF2": "0"}, "charges_stable_within_the_gap": {"HSE06": [1, 0, -1], "screened hybrid": [1, 0, -1]}, "charge_transition_levels": [{"transition": "(+1/0)", "from_the_vacuum_eV": {"HSE06": -5.61, "screened hybrid": -5.7, "r²SCAN+rVV10": -5.68, "rev-vdW-DF2": -5.75, "r²SCAN+rVV10 with spin–orbit coupling": -5.69, "r²SCAN+rVV10 in the large cell": -5.66}, "above_the_valence_band_eV": {"HSE06": 0.5, "screened hybrid": 0.73, "r²SCAN+rVV10": 0.27, "rev-vdW-DF2": 0.18, "r²SCAN+rVV10 with spin–orbit coupling": 0.03, "r²SCAN+rVV10 in the large cell": 0.29}, "below_the_conduction_band_eV": {"HSE06": 1.86, "screened hybrid": 2.19, "r²SCAN+rVV10": 1.7, "rev-vdW-DF2": 1.69, "r²SCAN+rVV10 with spin–orbit coupling": 1.68, "r²SCAN+rVV10 in the large cell": 1.68}}, {"transition": "(0/-1)", "from_the_vacuum_eV": {"HSE06": -3.82, "screened hybrid": -3.9, "r²SCAN+rVV10": -4.02, "rev-vdW-DF2": -4.31, "r²SCAN+rVV10 with spin–orbit coupling": -4.01, "r²SCAN+rVV10 in the large cell": -4.03}, "above_the_valence_band_eV": {"HSE06": 2.29, "screened hybrid": 2.53, "r²SCAN+rVV10": 1.93, "rev-vdW-DF2": 1.62, "r²SCAN+rVV10 with spin–orbit coupling": 1.71, "r²SCAN+rVV10 in the large cell": 1.92}, "below_the_conduction_band_eV": {"HSE06": 0.07, "screened hybrid": 0.4, "r²SCAN+rVV10": 0.04, "rev-vdW-DF2": 0.25, "r²SCAN+rVV10 with spin–orbit coupling": 0.0, "r²SCAN+rVV10 in the large cell": 0.05}}], "agreement_of_the_methods": "HSE06, r²SCAN+rVV10 and rev-vdW-DF2 agree on the sign of the formation energy from the elements, and span 0.31 eV, or 11% of the largest. HSE06, screened hybrid, r²SCAN+rVV10 and rev-vdW-DF2 agree on its charge at mid-gap. From the vacuum, the 4 functionals' (+1/0) levels span 0.14 eV, or 6% of HSE06's gap. From the vacuum, the 4 functionals' (0/-1) levels span 0.49 eV, or 21% of HSE06's gap.", "states": [{"charge": 1, "method": "HSE06", "net_spin_μB": 0, "structure": "One Au lies 2.20 Å beyond the sheet's outer plane of atoms, in line with a site of S along the normal, with 1 S at 2.26 Å.", "Bader_charges_e": ["Au +0.35"], "one_electron_levels_in_the_gap_eV": {"HSE06": ["0.99: empty, 62% on Au, 24% on S, 14% on W"], "r²SCAN+rVV10 with spin–orbit coupling": ["0.42 (×2): empty"]}, "charge_correction_eV": 0.96, "nearest_atoms": ["Au 0.00 0.00 3.76", "S 0.00 0.00 1.50", "S -3.17 0.00 1.57", "S -1.58 2.75 1.57", "S -1.59 -2.75 1.57", "S 1.59 2.75 1.57", "S 3.18 0.00 1.57", "S 1.59 -2.75 1.57"]}, {"charge": 0, "method": "HSE06", "net_spin_μB": 1, "structure": "One Au lies 2.39 Å beyond the sheet's outer plane of atoms, in line with a site of S along the normal, with 1 S at 2.41 Å.", "largest_moments_μB": ["Au 0.71", "S 0.08"], "Bader_charges_e": ["Au -0.07"], "one_electron_levels_in_the_gap_eV": {"HSE06": ["1.02: up, filled, 65% on Au, 22% on S, 14% on W", "2.20: down, empty, 40% on Au, 33% on S, 27% on W"], "r²SCAN+rVV10 with spin–orbit coupling": ["0.63: filled", "1.52: empty"]}, "nearest_atoms": ["Au 0.00 0.00 3.96", "S 0.00 -0.01 1.55", "S 1.58 2.73 1.56", "S -1.58 2.73 1.56", "S 3.16 -0.01 1.56", "S -3.17 -0.01 1.56", "S 1.58 -2.75 1.56", "S -1.58 -2.75 1.56"], "next_states_found": [{"higher_by_eV": {"HSE06": 0.08}, "net_spin_μB": 1, "structure": "One Au lies 2.23 Å beyond the sheet's outer plane of atoms, in a hollow, with 3 S at 2.87 (×2) and 2.89 Å."}]}, {"charge": -1, "method": "HSE06", "net_spin_μB": 0, "structure": "One Au lies 2.27 Å beyond the sheet's outer plane of atoms, in a hollow, with 3 S at 2.88 Å.", "Bader_charges_e": ["Au -0.36"], "one_electron_levels_in_the_gap_eV": {"HSE06": ["1.69: filled, 52% on Au, 27% on S, 22% on W"], "r²SCAN+rVV10 with spin–orbit coupling": ["0.09 (×4): filled", "1.16 (×2): filled"]}, "charge_correction_eV": 0.93, "nearest_atoms": ["Au 0.00 0.00 3.85", "S -1.56 0.90 1.61", "S 1.57 0.90 1.61", "S 0.00 -1.81 1.61", "W 0.00 1.80 0.03", "W -1.56 -0.91 0.03", "W 1.57 -0.91 0.03", "S 0.00 3.65 1.58", "S -3.16 -1.83 1.58", "S 3.16 -1.83 1.58"]}], "lowest_neutral_shapes_of_the_search": [{"method": "r²SCAN+rVV10, roughly, in the small cell", "above_the_lowest_eV": 0.0, "net_spin_μB": 1, "structure": "One Au lies 2.29 Å beyond the sheet's outer plane of atoms, in line with a site of S along the normal, with 1 S at 2.32 Å."}, {"method": "r²SCAN+rVV10, roughly, in the small cell", "above_the_lowest_eV": 0.1, "net_spin_μB": 1, "structure": "One Au lies 2.07 Å beyond the sheet's outer plane of atoms, in a hollow, with 3 S at 2.70, 2.73 and 2.83 Å."}], "run_times": ["r²SCAN+rVV10 single point in our DFT code (48 atoms): 13 s on 4 vCPUs (AMD EPYC).", "r²SCAN+rVV10 rough relaxations of the search, up to eight in turn, in our DFT code, 17 runs (49 atoms): 32 to 5,900 s each on 4 vCPUs (AMD EPYC, Intel Xeon).", "relaxations with a learned potential, and not DFT (49 atoms): 16 s on one shared H100.", "relaxations with the learned potential PET-MAD, and not DFT (49 atoms): 154 s on 16 vCPUs (AMD EPYC).", "r²SCAN+rVV10 single point in our DFT code, 5 runs (108 to 109 atoms): 21 to 56 s each on 16 vCPUs (AMD EPYC).", "r²SCAN+rVV10 relaxation in our DFT code, 9 runs (109 atoms): 27 to 1,394 s each on 16 vCPUs (AMD EPYC).", "HSE06 single point in our DFT code (108 atoms): 15 s on one H200.", "HSE06 relaxation in our DFT code, 6 runs (109 atoms): 13 to 21 s each on one H200.", "HSE06 relaxation in our DFT code, 2 runs (109 atoms): 14 to 16 s each on one H100.", "HSE06 search for a lower electronic state in our DFT code, 3 runs (109 atoms): 29 to 37 s each on one H200.", "r²SCAN+rVV10 search for a lower electronic state in our DFT code, 3 runs (109 atoms): 92 to 172 s each on 16 vCPUs (AMD EPYC).", "screened hybrid single point in our DFT code (108 atoms): 20 s on one H200.", "screened hybrid single point with a search for a lower electronic state in our DFT code (109 atoms): 39 s on one H100.", "rev-vdW-DF2 single point in our DFT code (108 atoms): 19 s on 16 vCPUs (AMD EPYC).", "rev-vdW-DF2 relaxation with a search for a lower electronic state in our DFT code, 3 runs (109 atoms): 41 to 90 s each on 16 vCPUs (AMD EPYC).", "r²SCAN+rVV10 spin–orbit single point in our DFT code (108 atoms): 9 s on one H200.", "r²SCAN+rVV10 spin–orbit single point with a search for a lower electronic state in our DFT code, 2 runs (109 atoms): 17 to 18 s each on one H100.", "r²SCAN+rVV10 single point in our DFT code (243 atoms): 12 s on one H100.", "r²SCAN+rVV10 relaxation in our DFT code, 3 runs (244 atoms): 70 to 122 s each on 32 vCPUs (AMD EPYC).", "HSE06 search for a lower electronic state in our DFT code (109 atoms): 28 s on one H100.", "screened hybrid single point with a search for a lower electronic state in our DFT code, 2 runs (109 atoms): 43 to 64 s each on one H200.", "r²SCAN+rVV10 spin–orbit single point with a search for a lower electronic state in our DFT code (109 atoms): 22 s on one H200."]}